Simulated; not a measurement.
{"formula": "NaInW2O8", "space_group": "P2/c", "property": "lattice thermal conductivity", "of": {"temperature_K": 600}, "method": {"name": "the phonons' Boltzmann equation with three-phonon, four-phonon and isotope scattering, and wave-like tunnelling between branches, on forces from r²SCAN", "program": "The DFT code, phono3py 4.13 and FourPhonon 1.3, with our own scripts for the force constants", "known_error": "In our test of r²SCAN near 300 K on 7 crystals with such strongly damped phonons, it was typically a factor of 1.4 from the measured value, and mostly too low."}, "notes": ["The conductivity is a mean over directions, for the perfect lattice as it is at 0 K, whether or not that survives to this temperature.", "The force constants were fitted to the forces in 70 randomly displaced supercells, with Born charges found by perturbation theory with r²SCAN.", "The strongest bonds set the cubic forces' share, which says little of a loosely held atom.", "The carriers' medians are weighted by the heat that each mode carries, and that of the free path needn't be the product of the other two. These medians follow whichever modes still carry the heat, so more scattering can raise them.", "The carriers' speed along a direction is only its part that way, and the figures that name no direction are of the mean.", "Branches are counted from the lowest at each wavevector.", "The phonons' mesh has 315 wavevectors, and a listed mode's share of the heat is that of all its equivalent wavevectors together. The modes nearest Γ also stand for the longer waves that the mesh misses, so their shares, and those of the lowest frequencies, depend on the mesh.", "Tunnelling between branches is in the conductivity, and is left out of the shares of the heat and of the medians.", "An element's sites are numbered in the order in which the structure lists them.", "Wavevectors q are in the reciprocal axes of the conventional cell.", "The values leave out spin–orbit coupling.", "The remaining notes are on the crystal's structure and ground state.", "In a wide-gap oxide of Ti, V, Nb, Ta, Mo or W, the gap in r²SCAN is typically 0 to 15% below the measured edge of absorption, by our tests."], "caution": "Some of these results are doubtful; see the notes after them.", "values": {"conductivity_W_per_m_K": 1.9, "conductivity_by_axis_W_per_m_K": {"a": 1.2, "b": 1.6, "c": 3.0}, "isotopically_pure_conductivity_W_per_m_K": 1.9, "conductivity_in_100_nm_grains_W_per_m_K": 1.7, "conductivity_by_axis_within_one_100_nm_grain_W_per_m_K": {"a": 1.1, "b": 1.4, "c": 2.6}, "frequency_below_which_heat_is_carried_in_100_nm_grains_cm-1": {"50%": 63, "90%": 317}, "percent_of_heat_by_the_lowest_three_branches_in_100_nm_grains": 59, "lattice_thermal_diffusivity_mm2_per_s": 0.63, "isochoric_heat_capacity_MJ_per_m3_K": 3.07, "heat_carriers": {"median_free_path_nm": 7.8, "median_speed_km_per_s": 2.1, "median_lifetime_ps": 3.7, "percent_of_heat_capacity_that_carries_half_the_heat": 1.2}, "heat_carriers_along_the_best_direction": {"median_speed_km_per_s": 1.7, "median_lifetime_ps": 3.4, "percent_of_heat_capacity_that_carries_half_the_heat": 1.1}, "heat_carriers_along_the_worst_direction": {"median_speed_km_per_s": 1.2, "median_lifetime_ps": 4.6, "percent_of_heat_capacity_that_carries_half_the_heat": 0.39}, "frequency_below_which_heat_is_carried_cm-1": {"50%": 54, "90%": 294}, "percent_of_heat_by_frequency_cm-1": {"0 to 100": 75, "100 to 200": 11, "200 to 300": 5, "300 to 400": 3, "400 to 500": 1, "500 to 600": 1, "600 to 700": 2, "over 700": 3}, "percent_of_heat_by_branch": {"1": 22, "2": 23, "3": 19, "4": 4, "5": 3, "6": 2, "7 to 72": 26}, "modes_that_carry_the_most_heat": [{"branch": 3, "at": "q = (0, 0, 1/9)", "equivalent_wavevectors": 2, "frequency_cm-1": 40, "speed_km_per_s": 5.2, "lifetime_ps": 13, "percent_of_heat": 4.1}, {"branch": 3, "at": "q = (0, 1/7, 0)", "equivalent_wavevectors": 2, "frequency_cm-1": 36, "speed_km_per_s": 4.2, "lifetime_ps": 9.3, "percent_of_heat": 2.2}, {"branch": 2, "at": "q = (0, 0, 1/9)", "equivalent_wavevectors": 2, "frequency_cm-1": 22, "speed_km_per_s": 3.0, "lifetime_ps": 20, "percent_of_heat": 2.1}, {"branch": 3, "at": "q = (0, 1/7, 1/9)", "equivalent_wavevectors": 4, "frequency_cm-1": 52, "speed_km_per_s": 4.3, "lifetime_ps": 5.3, "percent_of_heat": 2.1}, {"branch": 1, "at": "q = (1/5, 1/7, 0)", "equivalent_wavevectors": 4, "frequency_cm-1": 22, "speed_km_per_s": 2.1, "lifetime_ps": 19, "percent_of_heat": 1.8}, {"branch": 2, "at": "q = (1/5, 1/7, 0)", "equivalent_wavevectors": 4, "frequency_cm-1": 27, "speed_km_per_s": 2.8, "lifetime_ps": 10, "percent_of_heat": 1.7}, {"branch": 2, "at": "q = (0, 1/7, 1/9)", "equivalent_wavevectors": 4, "frequency_cm-1": 31, "speed_km_per_s": 3.0, "lifetime_ps": 7.9, "percent_of_heat": 1.5}, {"branch": 2, "at": "q = (0, 1/7, 0)", "equivalent_wavevectors": 2, "frequency_cm-1": 23, "speed_km_per_s": 2.8, "lifetime_ps": 14, "percent_of_heat": 1.4}], "heat_capacity_weighted_anharmonic_linewidth_percent_of_frequency": 4.4, "cubic_forces_at_classical_thermal_displacements_percent_of_harmonic": 19, "four_phonon_percent_of_heat_carrying_phonons_scattering": 9, "tunnelling_percent_of_conductivity": 28}, "structure": {"cell": {"a": 10.077, "b": 5.835, "c": 5.037, "beta": 90.96}, "sites": [["Na", "2e", 0, 0.1829, 0.25], ["In", "2f", 0.5, 0.1859, 0.25], ["W", "4g", 0.2545, 0.3213, 0.7529], ["O", "4g", 0.1405, 0.1298, 0.621], ["O", "4g", 0.1652, 0.4063, 0.059], ["O", "4g", 0.3663, 0.3949, 0.4506], ["O", "4g", 0.3823, 0.1237, 0.8959]], "relaxed_in": "r²SCAN", "starting_structure": "a measured one from the Crystallography Open Database"}, "ground_state": {"method": "r²SCAN", "program": "dft", "energy_above_hull_meV_per_atom": 0, "magnetic_order": "none"}, "notes_on_the_results": {"notes": ["The conductivity would be 9% higher without four-phonon scattering, and unchanged in the relaxation-time approximation.", "Our own correction for the longest sound waves, which phono3py's mesh samples poorly, gives 9% of the conductivity.", "The grains' walls are taken to scatter every phonon. The conductivity in grains includes 0.54 W/(m K) of tunnelling, which was calculated again with the walls' scattering added to the modes' widths. The values by axis within one grain include tunnelling.", "Tunnelling isn't calculated again for the mean values without four-phonon scattering and with one isotope of each element, but is held at 0.54 W/(m K).", "By the fitted force constants, the lowest optical mode at Γ is 64 cm⁻¹, moving the atoms mostly along b, with 70% of its kinetic energy on W and 26% on O (10% on O1); and the lowest mode of the waves that double the cell, at q = (1/2, 0, 0), is 31 cm⁻¹, moving the atoms mostly along c, with 60% of its kinetic energy on W, 21% on In and 19% on O. Under 40 cm⁻¹ the fit can be off by tens of cm⁻¹, and can hide a weak instability. A mode can be low because its atoms are heavy, so these shares needn't show which atom is held most loosely.", "At 600 K its phonons are strongly damped. Heat then also shifts their frequencies, which is left out, and can change the value by a third or more.", "A separate calculation of its harmonic spectrum, by frozen waves, found no imaginary mode at its own wavevectors."]}, "run_times": {"this_property": ["Drawing of randomly displaced supercells: 2 s on 4 vCPUs (Intel Xeon).", "r²SCAN single point, 74 runs: from 7 s (72 atoms, 6 k-points) to 27 s (120 atoms, 6 k-points) on 16 vCPUs (AMD EPYC), summing to 20 min.", "r²SCAN DFPT permittivity and Born charges with their ground state (24 atoms, 36 k-points, further k-points of its own for the field's response): 15 s on 16 vCPUs (AMD EPYC).", "phono3py and FourPhonon, phonon Boltzmann transport with three-phonon scattering and randomly sampled four-phonon processes, after a fit of force constants to given forces (24 atoms, 315 three-phonon q-points): 7.9 min on 16 vCPUs (AMD EPYC).", "Together these used 7.4 vCPU-hours."]}}